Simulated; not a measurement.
{"formula": "MnGe(BO3)2", "space_group": "R-3", "property": "relaxed structure and formation energy", "method": {"name": "r²SCAN+U (U = 1.7 eV on Mn)", "program": "dft", "known_error": "On oxides and halides with a U in our tests, it missed measured formation enthalpies by 0.03 eV per atom and volumes by 1% on average. Its competing phases and elements may have used any of our builds. Put on one zero, their energies agreed within 0.13 meV per atom in nine of ten, but about one magnetic run in fifty ended in another state."}, "notes": ["A learned potential took the relaxation's first steps, and DFT finished it. No distortion of lower symmetry was looked for, except any that an order of spins or orbitals brings, so the crystal may be unstable against one.", "The hull is built from a list of measured and predicted phases of these elements, in the same method. Most of those were relaxed by a learned potential and then loosely by DFT, which in a few left the potential's cell as it was.", "The energies of the metals with a U, and of O₂, F₂ and Cl₂, each have a shift that is fitted to measured formation enthalpies.", "Our list of phases has no other structure of this formula, so none was compared.", "Its gap is called direct or indirect in the zone of the magnetic cell, which is twice as large as the crystal's primitive cell and folds its bands.", "In our tests on oxides of divalent Mn or Ni, the gap in r²SCAN with a U was mostly too narrow, by up to 1.8 eV.", "r²SCAN+U can choose the wrong magnetic order, or give one to a crystal that really has none."], "structure": {"cell": {"a": 4.635, "c": 14.838}, "sites": [["Mn", "3a", 0, 0, 0], ["Ge", "3b", 0, 0, 0.5], ["B", "6c", 0, 0, 0.2387], ["O", "18f", 0.0218, 0.3873, 0.9081]], "relaxed_in": "r²SCAN+U (U = 1.7 eV on Mn)", "before_relaxation": {"source": "a calculated one from the Open Quantum Materials Database", "space_group": "R-3", "cell": {"a": 4.644, "c": 14.734}, "sites": [["Mn", "3a", 0, 0, 0], ["Ge", "3b", 0, 0, 0.5], ["B", "6c", 0, 0, 0.2397], ["O", "18f", 0.0223, 0.386, 0.9091]]}}, "values": {"formation_energy_eV_per_atom": -2.35, "energy_above_hull_meV_per_atom": 0, "band_gap_eV": 4.0, "gap_is_direct": true, "least_direct_gap_eV": 4.0, "density_g_per_cm3": 4.42, "volume_Å3_per_atom": 9.2, "magnetic_order": "antiferromagnetic", "kind_of_order_is_decided_in_this_method": true, "net_moment_μB_per_formula_unit": 0.0, "dimensions_of_bonding": 3, "is_polar": false, "nearest_neighbours_Å": {"B–O": 1.38, "Ge–O": 1.89, "Mn–O": 2.22}, "neighbours": {"Mn": "6 O at 2.22 Å [MnO₆ octahedron, angles 86 to 94°]", "Ge": "6 O at 1.89 Å [GeO₆ octahedron]", "B": "3 O at 1.38 Å", "O": "1 B at 1.38 Å, 1 Ge at 1.89 Å (B–O–Ge 123°) and 1 Mn at 2.22 Å"}, "shortest_distances_of_other_pairs_Å": {"Mn–Ge": 3.64}, "lowest_mixture_of_other_formulas": [{"formula": "MnB4O7", "space_group": "Pbca", "share_of_atoms": 0.6, "formation_energy_eV_per_atom": -2.604, "structure_is_from": "the Materials Project"}, {"formula": "MnGeO3", "space_group": "C2/c", "share_of_atoms": 0.25, "formation_energy_eV_per_atom": -1.996, "structure_is_from": "the Materials Project"}, {"formula": "GeO2", "space_group": "P4_2/mnm", "share_of_atoms": 0.15, "formation_energy_eV_per_atom": -1.917, "structure_is_from": "the Materials Project"}], "energy_above_that_mixture_meV_per_atom": -1}, "notes_on_the_results": {"notes": ["Through its 6 O, Mn shares corners with 6 Ge and 6 B. Through its 6 O, Ge shares corners with 6 Mn and 6 B. Through its 3 O, B shares corners with 3 Mn and 3 Ge.", "The formation energy is relative to Mn's fitted energy, diamond Ge, α-rhombohedral B and O₂'s fitted energy.", "The relaxed crystal is itself among the listed phases, one from OQMD.", "Occupations of the d shells' natural orbitals, out of 1 for each spin, with U = 1.7 eV on Mn: Mn, majority 1.00 × 3, 0.99 × 2 and minority 0.08 × 2, 0.02, 0.01 × 2."]}, "run_times": {"relaxation_and_ground_state": ["The learned potential PET-OMat, first guess at the structure, which DFT may not use (10 atoms): 12 s on 4 vCPUs (AMD EPYC).", "r²SCAN+U single point, 7 runs (spin-polarised): from 5 s (10 atoms, 100 k-points) to 12 s (10 atoms, 448 k-points) on 4 vCPUs (AMD EPYC), summing to 50 s.", "r²SCAN+U single point, 3 runs (20 atoms, spin-polarised): from 6 s (64 k-points, light settings) to 22 s (224 k-points) on 16 vCPUs (AMD EPYC), summing to 36 s.", "r²SCAN+U relaxation (10 atoms, 100 k-points, spin-polarised, 6 steps): 11 s on 4 vCPUs (AMD EPYC).", "r²SCAN+U single point with band energies, 2 runs (20 atoms, 224 k-points, spin-polarised): 18 s (bands at 16 k-points) and 41 s (bands at 199 k-points) on 16 vCPUs (AMD EPYC).", "Together these used 30 vCPU-minutes."]}}